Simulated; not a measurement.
{"formula": "KIrS2", "space_group": "R-3m", "property": "effective masses", "method": {"name": "r²SCAN without spin–orbit coupling or phonons, as the bare bands' conductivity masses, averaged over each edge's carriers at 300 K", "program": "The DFT code and BoltzTraP2 26.3.1", "known_error": "In our tests against HSE06 with spin–orbit coupling, r²SCAN's mean masses were 8% off for the electrons of 12 semiconductors and 13% off for the holes of nine, which were mostly too light."}, "notes": ["A carrier's mass is the harmonic mean over directions.", "The distance to the next band is the least at one k-point, among the states within 0.1 eV of the edge.", "Spin–orbit coupling on its heavy atoms can change the masses markedly.", "Coordinates of k are in the reciprocal axes of the conventional cell.", "The remaining notes are on the crystal's structure and ground state.", "The gap in r²SCAN is typically 20 to 30% too narrow, by our tests."], "structure": {"cell": {"a": 3.707, "c": 20.125}, "sites": [["K", "3a", 0, 0, 0], ["Ir", "3b", 0, 0, 0.5], ["S", "6c", 0, 0, 0.2222]], "relaxed_in": "r²SCAN", "starting_structure": "a calculated one, made by putting other elements into a structure from the Materials Project or the Crystallography Open Database and relaxing it with the learned potential PET-OMat"}, "values": {"electron_mass_mₑ": 0.45, "electron_masses_by_direction_mₑ": {"in the ab plane": 0.37, "along c": 0.78}, "electron_density_of_states_mass_mₑ": 1.6, "effective_density_of_conduction_states_at_300_K_per_cm3": 5.2e+19, "conduction_bottom_at": "near k = (0.25, 0, 0.78)", "distance_to_the_next_conduction_band_eV": 0.89, "hole_mass_mₑ": 1.0, "hole_masses_by_direction_mₑ": {"in the ab plane": 0.81, "along c": 2.0}, "hole_density_of_states_mass_mₑ": 4.4, "effective_density_of_valence_states_at_300_K_per_cm3": 2.3e+20, "valence_top_at": "near k = (0.18, 0, 1.33)", "distance_to_the_next_valence_band_eV": 0.64}, "ground_state": {"method": "r²SCAN", "program": "dft", "energy_above_hull_meV_per_atom": 0, "magnetic_order": "none"}, "run_times": {"this_property": ["r²SCAN single point with band energies, 7 runs (4 atoms, 108 k-points): from 4 s (bands at 67 k-points) to 10 s (bands at 320 k-points) on 4 vCPUs (Intel Xeon), summing to 41 s.", "BoltzTraP2, band interpolation and Boltzmann transport (4 atoms, 3 bands, 623 irreducible k-points): 42 s on 4 vCPUs (AMD EPYC).", "Together these used 5.5 vCPU-minutes."]}}